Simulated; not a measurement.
{"formula": "CdMnSe2", "space_group": "P3m1", "property": "band gap", "method": {"name": "HSE06, without phonons or spin–orbit coupling", "program": "dft", "known_error": "In our tests on eight chalcogenides of divalent manganese, HSE06 missed the measured gap by 0.3 eV on average, and was about 1 eV too narrow in the one oxide."}, "notes": ["Whether the gap is direct is judged in the zone of the magnetic cell, which is 4 times as large as the crystal's primitive cell and folds its bands.", "The remaining notes are on the crystal's structure and ground state.", "r²SCAN+rVV10 can choose the wrong magnetic order, or give one to a crystal that really has none."], "caution": "The crystal's structure or ground state is in some doubt; see the notes after the results.", "values": {"band_gap_eV": 2.31, "gap_type": "direct", "least_direct_gap_eV": 2.31}, "structure": {"cell": {"a": 4.215, "c": 6.898}, "sites": [["Cd", "1a", 0, 0, 0], ["Mn", "1b", "1/3", "2/3", 0.4915], ["Se", "1a", 0, 0, 0.3829], ["Se", "1b", "1/3", "2/3", 0.8577]], "relaxed_in": "r²SCAN+rVV10", "starting_structure": "a calculated one from the Materials Project"}, "ground_state": {"method": "r²SCAN+rVV10", "program": "dft", "energy_above_hull_meV_per_atom": 23, "band_gap_eV": 1.68, "magnetic_order": "antiferromagnetic"}, "notes_on_the_results": {"notes": ["The remaining notes are on the crystal's structure and ground state.", "A non-collinear magnetic order, of which none was calculated, is likely to be lower.", "In its magnetic order, a distortion strains the crystal by up to 0.2%, which is averaged out in the structure that is given."]}, "run_times": {"this_property": ["HSE06 single point with band energies (16 atoms, 3×3×3 k-mesh, bands at 5 k-points, spin-polarised): 4.2 min on 16 vCPUs (Intel Xeon)."]}}